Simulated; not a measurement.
{"formula": "RbNaCuF6", "space_group": "Ima2", "property": "relaxed structure and formation energy", "method": {"name": "r²SCAN", "program": "dft", "known_error": "On oxides and halides in our tests, it missed measured formation enthalpies by 0.07 eV per atom and volumes by 1% on average. Its competing phases and elements may have used any of our builds. Put on one zero, their energies agreed within 0.13 meV per atom in nine of ten, but about one magnetic run in fifty ended in another state."}, "notes": ["A learned potential took the relaxation's first steps, and DFT finished it. No distortion of lower symmetry was looked for, except any that an order of spins or orbitals brings, so the crystal may be unstable against one.", "The hull is built from a list of measured and predicted phases of these elements, in the same method. Most of those were relaxed by a learned potential and then loosely by DFT, which in a few left the potential's cell as it was.", "In our tests the cohesive energies of 22 transition metals missed by 0.4 eV per atom on average, and a compound carries its elements' errors in proportion.", "The states at the Fermi level are averaged over about 0.1 eV.", "A label such as F1 counts that element's sites, in the structure's order.", "The formation energy is relative to bcc Rb, bcc Na, fcc Cu and F₂ molecules.", "Our list of phases has no other structure of this formula, so none was compared.", "Without a U, r²SCAN can turn an insulating oxide or halide with moments into a metal.", "r²SCAN can give a metal moments that are too large, or that the real one lacks, and can choose the wrong order."], "structure": {"cell": {"a": 7.437, "b": 9.739, "c": 7.356}, "sites": [["Rb", "4b", 0.25, 0.1049, 0], ["Na", "4a", 0, 0, 0.4929], ["Cu", "4b", 0.25, 0.7491, 0.2443], ["F", "4b", 0.25, 0.1178, 0.4778], ["F", "4b", 0.25, 0.7005, 0.9941], ["F", "8c", 0.0802, 0.6202, 0.2774], ["F", "8c", 0.0799, 0.6226, 0.711]], "relaxed_in": "r²SCAN", "before_relaxation": {"source": "a calculated one from the Alexandria database", "space_group": "Imma", "cell": {"a": 7.444, "b": 7.741, "c": 9.884}, "sites": [["Rb", "4e", 0, 0.25, 0.645], ["Na", "4c", 0.25, 0.25, 0.25], ["Cu", "4a", 0, 0, 0], ["F", "4e", 0, 0.25, 0.0418], ["F", "4e", 0, 0.25, 0.3715], ["F", "16j", 0.1713, 0.0282, 0.8718]]}}, "values": {"formation_energy_eV_per_atom": -2.115, "energy_above_hull_meV_per_atom": 56, "cohesive_energy_eV_per_atom": 3.34, "band_gap_eV": 0.0, "states_at_fermi_level_per_eV_per_atom": 0.66, "unenhanced_sommerfeld_coefficient_mJ_per_K2_per_mol_of_atoms": 1.55, "density_g_per_cm3": 3.57, "volume_Å3_per_atom": 14.8, "magnetic_order": "antiferromagnetic", "kind_of_order_is_decided_in_this_method": true, "net_moment_μB_per_formula_unit": 0.0, "dimensions_of_bonding": 3, "is_polar": true, "nearest_neighbours_Å": {"Cu–F": 1.79, "Na–F": 2.19, "Rb–F": 2.71}, "neighbours": {"Rb": "9 F at 2.71 to 3.01 Å [1 more F at 3.52 Å]", "Na": "8 F (2 at 2.19, 4 at 2.47 and 2 at 2.70 Å, the nearest two 174° apart) [distorted NaF₈ hexagonal bipyramid]", "Cu": "6 F (2 at 1.79, 2 at 1.80 and 2 at 1.90 Å) [CuF₆ octahedron]", "F1": "2 Na at 2.19 Å (116° apart) and 1 Rb at 2.71 Å", "F2": "2 Cu at 1.90 Å (151° apart) and 2 Na at 2.70 Å", "F3 and F4": "1 Cu at 1.79 to 1.80 Å, 1 Na at 2.47 Å and 2 Rb at 2.91 to 3.01 Å"}, "shortest_distances_of_other_pairs_Å": {"Na–Cu": 3.57, "Cu–Cu": 3.68, "Na–Na": 3.72, "Rb–Cu": 3.9}, "lowest_mixture_of_other_formulas": [{"formula": "Rb2CuF6", "space_group": "I4/mmm", "share_of_atoms": 0.5, "formation_energy_eV_per_atom": -2.212, "structure_is_from": "the Materials Project"}, {"formula": "Na3CuF6", "space_group": "P2_1/c", "share_of_atoms": 0.278, "formation_energy_eV_per_atom": -2.532, "structure_is_from": "the Materials Project"}, {"formula": "NaCuF4", "space_group": "Cmc2_1", "share_of_atoms": 0.167, "formation_energy_eV_per_atom": -2.153, "structure_is_from": "our own calculations"}, {"formula": "F2", "space_group": "C2/c", "share_of_atoms": 0.056, "formation_energy_eV_per_atom": -0.048, "structure_is_from": "the Materials Project"}], "energy_above_that_mixture_meV_per_atom": 56}, "notes_on_the_results": {"notes": ["The crystal's relaxation began in space group Imma with 18 atoms in the primitive cell, and didn't keep that symmetry.", "Through its 8 F, Na shares edges with 2 Na and 4 Cu. Through its 6 F, Cu shares edges with 4 Na, and corners with 2 Cu (Cu–F–Cu 151°). That count leaves out Rb.", "Any gap is under 0.05 eV, as the valence and conduction bands touch or nearly do."]}, "run_times": {"relaxation_and_ground_state": ["The learned potential PET-MAD, first guess at the structure, which DFT may not use (18 atoms): 12 s on 4 vCPUs (AMD EPYC).", "r²SCAN single point, 10 runs (18 atoms): from 12 s (4×4×4 k-mesh, light settings) to 68 s (4×4×4 k-mesh, spin-polarised, light settings) on 4 vCPUs (Intel Xeon), summing to 5.0 min.", "r²SCAN single point, 18 runs (spin-polarised): from 11 s (18 atoms, 4×4×4 k-mesh, light settings) to 1.8 min (36 atoms, 200 k-points) on 16 vCPUs, summing to 10 min.", "r²SCAN relaxation, 11 runs (spin-polarised): from 16 s (18 atoms, 144 k-points, 6 steps) to 4.1 min (36 atoms, 72 k-points, 8 steps) on 16 vCPUs, summing to 18 min.", "r²SCAN single point with band energies (36 atoms, 192 k-points, bands at 107 k-points, spin-polarised): 5.6 min on 16 vCPUs (Intel Xeon).", "Together these used 9.2 vCPU-hours."]}}